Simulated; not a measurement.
{"formula": "C23H15BrO", "space_group": "P2_1", "property": "effective masses", "method": {"name": "r²SCAN+rVV10 without spin–orbit coupling or phonons, as the bare bands' conductivity masses, averaged over each edge's carriers at 300 K", "program": "The DFT code and BoltzTraP2 26.3.1", "known_error": "We have no test on crystals of molecules or on bands as narrow as its electrons', whose masses depend strongly on the functional, and whose real carriers often hop as small polarons."}, "notes": ["A carrier's mass is the harmonic mean over directions.", "The distance to the next band is the least at one k-point, among the states within 0.1 eV of the edge.", "Values are capped at 50 mₑ. A heavier mass is only rough, and the interpolation's noise can make it far too light.", "Coordinates of k are in the reciprocal axes of the conventional cell.", "The remaining notes are on the crystal's structure and ground state.", "In a crystal of molecules, the gap in r²SCAN+rVV10 was typically 35 to 45% narrower than by G₀W₀ in our tests."], "structure": {"cell": {"a": 11.134, "b": 6.162, "c": 12.448, "beta": 113.11}, "sites": [["C", "2a", 0.0024, 0, 0.2799], ["C", "2a", 0.0091, 0.3655, 0.3528], ["C", "2a", 0.0429, 0.0301, 0.5979], ["C", "2a", 0.0643, 0.6729, 0.6932], ["C", "2a", 0.0838, 0.5759, 0.0572], ["C", "2a", 0.1294, 0.0202, 0.2898], ["C", "2a", 0.1379, 0.385, 0.3584], ["C", "2a", 0.1564, 0.9956, 0.5841], ["C", "2a", 0.1975, 0.2159, 0.3268], ["C", "2a", 0.1955, 0.6535, 0.696], ["C", "2a", 0.2251, 0.3257, 0.0202], ["C", "2a", 0.2273, 0.447, 0.9277], ["C", "2a", 0.2311, 0.8043, 0.6277], ["C", "2a", 0.2871, 0.4835, 0.7541], ["C", "2a", 0.2893, 0.368, 0.8561], ["C", "2a", 0.2912, 0.125, 0.0491], ["C", "2a", 0.339, 0.7618, 0.5978], ["C", "2a", 0.3594, 0.0522, 0.9855], ["C", "2a", 0.3625, 0.1724, 0.8899], ["C", "2a", 0.3861, 0.4333, 0.712], ["C", "2a", 0.4088, 0.5749, 0.6323], ["C", "2a", 0.4452, 0.1067, 0.8336], ["C", "2a", 0.4608, 0.2404, 0.7533], ["H", "2a", 0.0138, 0.676, 0.4357], ["H", "2a", 0.0112, 0.5675, 0.9674], ["H", "2a", 0.0462, 0.3458, 0.7467], ["H", "2a", 0.0348, 0.5852, 0.1176], ["H", "2a", 0.1448, 0.7199, 0.0671], ["H", "2a", 0.1774, 0.8826, 0.2695], ["H", "2a", 0.1904, 0.5345, 0.3933], ["H", "2a", 0.1917, 0.112, 0.5381], ["H", "2a", 0.1791, 0.6025, 0.9081], ["H", "2a", 0.2965, 0.2319, 0.3317], ["H", "2a", 0.2893, 0.035, 0.1233], ["H", "2a", 0.3613, 0.877, 0.5423], ["H", "2a", 0.4141, 0.9018, 0.0091], ["H", "2a", 0.4848, 0.5356, 0.6018], ["H", "2a", 0.4999, 0.9567, 0.86], ["O", "2a", 0.161, 0.3843, 0.088], ["Br", "2a", 0.4121, 0.6598, 0.3072]], "relaxed_in": "r²SCAN+rVV10", "starting_structure": "a measured one from the Crystallography Open Database"}, "values": {"electron_mass_mₑ": 8.9, "electron_masses_by_direction_mₑ": {"along b": 4.0, "along [101]": 13, "at 6° from [10−1]": "over 50"}, "electron_density_of_states_mass_mₑ": 11, "effective_density_of_conduction_states_at_300_K_per_cm3": 8.8e+20, "conduction_bottom_at": "near k = (0, 0.46, 0.42)", "distance_to_the_next_conduction_band_eV": 0.0, "hole_mass_mₑ": 2.5, "hole_masses_by_direction_mₑ": {"along b": 1.8, "at 3° from [101]": 1.9, "at 10° from [10−1]": 8.8}, "hole_density_of_states_mass_mₑ": 2.4, "effective_density_of_valence_states_at_300_K_per_cm3": 9.5e+19, "valence_top_at": "zone-boundary point k = (0.5, 0, 0)", "distance_to_the_next_valence_band_eV": 0.07}, "ground_state": {"method": "r²SCAN+rVV10", "program": "dft", "energy_above_hull_meV_per_atom": 186, "magnetic_order": "none"}, "notes_on_the_results": {"notes": ["Electrons, whose edge lies at a point near k = (0, 0.46, 0.42): 4.02 mₑ along b, 12.7 along [101] and 120 at 6° from [10−1], with a harmonic mean of 8.94. Their density-of-states mass, with all bands and valleys, is 10.7 mₑ. At the edge's own wavevector, the next band lies 0.02 eV higher. Among the states within 0.1 eV of the edge, that vertical distance falls to zero."]}, "run_times": {"this_property": ["r²SCAN+rVV10 single point with band energies, 6 runs (80 atoms, 12 k-points): from 8 s (bands at 1 k-point) to 2.5 min (bands at 320 k-points) on 16 vCPUs, summing to 7.2 min.", "BoltzTraP2, band interpolation and Boltzmann transport (80 atoms, 7 bands, 277 irreducible k-points): 4 s on 4 vCPUs (AMD EPYC).", "Together these used 1.9 vCPU-hours."]}}